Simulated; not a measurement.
{"formula": "Fe3Ni3P2", "space_group": "C2", "property": "magnetic ground state among collinear orders", "method": {"name": "r²SCAN", "program": "dft", "known_error": "On metals of V to Ni other than oxides and halides in our tests, it told rightly whether a magnet has a net moment or is an antiferromagnet in 82 of 96, made strong magnets' net moments 14% too large on average, and gave moments to 13 of 22 that have no magnetic order. Its competing phases and elements may have used any of our builds. Put on one zero, their energies agreed within 0.13 meV per atom in nine of ten, but about one magnetic run in fifty ended in another state."}, "notes": ["The moments are spins alone, and a site's is that within a sphere whose radius is about 0.4 of its atom's shortest bond.", "A label such as Fe1 counts that element's sites, in the structure's order.", "r²SCAN puts the magnetic metals Cr, Fe and Co too low in energy beside many of their compounds, so one that has been made can seem unstable, most of all where that element is among its competing phases.", "Plain r²SCAN's moments in the antiferromagnetic metals that we tested were about right where the measured ones are large, but 1 to 2 μB too high where those are about 2 μB or less. Plain r²SCAN also gives moments, small or large, to many metals that have no magnetic order."], "caution": "Some of these results are doubtful; see the notes after them.", "values": {"magnetic_order": "antiferromagnetic", "kind_of_order_is_decided_in_this_method": true, "net_moment_μB_per_formula_unit": 0.0, "site_moments_μB": {"Fe1": [2.18, -2.18], "Fe2": [2.77, -2.77], "Fe3": [2.72, -2.72], "Ni2": [0.1, -0.1], "Ni3": [0.25, -0.25], "P1": [0.04, -0.04]}, "list_of_orders": [{"order": "the ground state's order (spins opposed in none of the Fe2–Fe2 pairs at 2.37 Å, all of the Fe1–Fe1 pairs at 2.53 Å, none of the Fe1–Fe2 pairs at 2.61 Å and none of the Fe1–Fe3 pairs at 3.47 Å)", "energy_meV_per_magnetic_atom": -1.5}, {"order": "parallel spins", "energy_meV_per_magnetic_atom": 0}, {"order": "spins opposed in none of the Fe2–Fe2 pairs at 2.37 Å, none of the Fe1–Fe1 pairs at 2.53 Å, none of the Fe1–Fe2 pairs at 2.61 Å and all of the Fe1–Fe3 pairs at 3.47 Å", "energy_meV_per_magnetic_atom": 6.9}, {"order": "spins opposed in all of the Fe2–Fe2 pairs at 2.37 Å, none of the Fe1–Fe1 pairs at 2.53 Å, half of the Fe1–Fe2 pairs at 2.61 Å and none of the Fe1–Fe3 pairs at 3.47 Å", "energy_meV_per_magnetic_atom": 134}]}, "structure": {"cell": {"a": 12.639, "b": 4.437, "c": 8.928, "beta": 134.71}, "sites": [["Fe", "4c", 0.0326, 0, 0.1757], ["Fe", "4c", 0.0772, 0.1934, 0.6849], ["Fe", "4c", 0.1073, 0.7536, 0.5278], ["Ni", "4c", 0.1353, 0.4531, 0.1037], ["Ni", "4c", 0.1687, 0.7139, 0.888], ["Ni", "4c", 0.2204, 0.2351, 0.5539], ["P", "4c", 0.0507, 0.4947, 0.2591], ["P", "4c", 0.2072, 0.9566, 0.1557]], "relaxed_in": "r²SCAN", "starting_structure": "a calculated one from the Materials Project"}, "ground_state": {"method": "r²SCAN", "program": "dft", "energy_above_hull_meV_per_atom": 4}, "notes_on_the_results": {"notes": ["By their coarse meshes of k-points, the list's energies can be several meV off.", "Spins are parallel out to 2.58 Å, and opposed in all of the Fe1–Fe1 pairs at 2.62 Å and in none of the Fe1–Fe3 pairs at 2.79 Å.", "This is the lowest state found from 52 collinear starts. The list's distances and energies, per Fe, are from rougher runs with fewer k-points, on the structure relaxed from parallel spins. With the two compared states relaxed and with the full k-points, this state lies 9.2 meV per Fe below parallel spins. The list leaves out further states, from +10.5 up."]}}